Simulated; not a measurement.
{"formula": "MnFeCoSb", "space_group": "F-43m", "property": "Bader charges", "method": {"name": "r²SCAN, with Bader's analysis of the density", "program": "our DFT code", "known_error": "In our tests on over 100 crystals, our DFT code's and VASP's mean charges of an element differed by 0.01 e in the median, and by about 0.3 e at most, in perchlorates, where our DFT code's match a calculation with all the electrons."}, "notes": ["A Bader charge is not an oxidation state: in a salt it's usually smaller, and in an alloy it also counts how the atoms share the space.", "Our own script averages the atoms' charges, and gives any maximum of the density on a bond between two like atoms of a non-metal or metalloid to those atoms.", "Electrons between the atoms, as in an electride, count as an atom's unless the density has a maximum there.", "The values leave out spin–orbit coupling.", "The remaining notes are on the crystal's structure and ground state.", "r²SCAN puts the magnetic metals Cr, Fe and Co too low in energy beside many of their compounds, so one that has been made can seem unstable, most of all where that element is among its competing phases.", "r²SCAN can give a metal moments that are too large, or that the real one lacks, and can choose the wrong order."], "caution": "The crystal's structure or ground state is in some doubt; see the notes after the results.", "structure": {"cell": {"a": 5.935}, "sites": [["Mn", "4a", 0, 0, 0], ["Fe", "4c", 0.25, 0.25, 0.25], ["Co", "4d", 0.75, 0.75, 0.75], ["Sb", "4b", 0.5, 0.5, 0.5]], "relaxed_in": "r²SCAN", "starting_structure": "a calculated one from the Open Quantum Materials Database"}, "values": {"mean_charges_e": {"Mn": 0.56, "Fe": -0.18, "Co": -0.31, "Sb": -0.07}, "mean_basin_volumes_Å3": {"Mn": 10.8, "Fe": 12.0, "Co": 12.1, "Sb": 17.4}}, "ground_state": {"method": "r²SCAN", "program": "our DFT code", "energy_above_hull_meV_per_atom": 242, "magnetic_order": "ferromagnetic"}, "notes_on_the_results": {"notes": ["The remaining notes are on the crystal's structure and ground state.", "A non-collinear magnetic order, of which none was calculated, is likely to be lower."]}, "run_times": {"this_property": ["Our DFT code, r²SCAN single point with Bader charges (4 atoms, 16×16×16 k-mesh, spin-polarised): 91 s on 4 vCPUs (Intel Xeon)."]}}